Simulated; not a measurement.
{"formula": "Sr5PoSe4", "space_group": "I4/m", "property": "refractive index and optical absorption", "method": {"name": "r²SCAN+rVV10 by independent particles, moved to HSE06's gap, without excitons, local fields, phonons or spin–orbit coupling", "program": "dft", "known_error": "In our tests on 54 crystals with direct gaps over 1.2 eV, it missed the refractive index measured below the gap by 3% on average, while Abbe numbers were about a quarter too high, and absorption near the edge was often only half the measured."}, "notes": ["If p, d or f levels of Po form a band edge, spin–orbit coupling mixes them, which can brighten a weak or forbidden transition, though not one that parity forbids, and can shrink the spread between polarisations.", "The onsets share the error of HSE06's gap. We have no test against measurement on compounds of Po or At, and in our tests on 56 of Tl, Pb or Bi, HSE06 without spin–orbit coupling missed the measured gap by 0.5 eV on average, and was usually too wide.", "Coordinates of k are in the reciprocal axes of the conventional cell.", "The remaining notes are on the crystal's structure and ground state.", "Nearly all the compounds of Po from which the hull is built are copies of like elements' compounds, so a missing competing phase is likelier than usual.", "Without spin–orbit coupling, the gap in r²SCAN+rVV10 of a compound of Pb, Bi or Po can be far wider than the real one, as it is in PbTe and Bi₂Te₃.", "With spin–orbit coupling a gap in r²SCAN+rVV10 is usually too narrow, so it needn't be nearer the real one than the gap without."], "caution": "Some of these results are doubtful; see the notes after them.", "structure": {"cell": {"a": 10.047, "c": 6.383}, "sites": [["Sr", "2a", 0, 0, 0], ["Sr", "8h", 0.1876, 0.3937, 0], ["Po", "2b", 0, 0, 0.5], ["Se", "8h", 0.1035, 0.6988, 0]], "relaxed_in": "r²SCAN+rVV10", "starting_structure": "a guess, made by putting other elements into another crystal's structure, with its cell estimated from like compounds, by learned potentials and a fit to DFT's volumes"}, "values": {"refractive_index_at_long_wavelengths": 2.24, "electronic_permittivity": 5.03, "refractive_index_at_589_nm": 2.37, "birefringence_at_long_wavelengths": 0.0, "birefringence_at_589_nm": 0.001, "abbe_number": 12, "onset_of_direct_absorption_at_1_per_μm_eV": 3.16, "onset_above_band_gap_eV": 0.38, "onset_of_direct_absorption_at_10_per_μm_eV": 3.64, "direct_absorption_at_589_nm_per_μm": 0, "efficiency_of_an_ideal_solar_cell_0.5_μm_thick_by_direct_absorption_percent": 3.0}, "ground_state": {"method": "r²SCAN+rVV10", "program": "dft", "energy_above_hull_meV_per_atom": 31, "magnetic_order": "none"}, "notes_on_the_results": {"notes": ["Every transition is moved up by 0.43 eV, which makes the least direct gap 3.03 eV, as in HSE06. The band gap in HSE06 is 2.78 eV, and without phonons nothing is absorbed between the two.", "The transition across r²SCAN+rVV10's least direct gap, at the zone-boundary point k = (0.5, 0.5, 0), is weak: its Kane energy 2|p|²/m is 0.51 eV, as a mean over polarisations (0.77 across c and 0.00 along c). The first transition at that point whose mean Kane energy is 1 eV or more lies 0.44 eV higher.", "Some polarisation reaches 1 per μm at 3.07 eV, and at 3.44 eV all of them do, a spread of 0.37 eV. By axis, it is first reached at 3.07 eV across c and 3.44 eV along c.", "Up to 10 eV, the mean ε₂, smoothed by 0.1 eV, has a peak of 7.5 at 6.4 eV.", "Sunlight (AM1.5G) offers 3.2 mA/cm² above the band gap of 2.78 eV, of which a film 500 nm thick on a mirror, with no reflection at its front, absorbs 1.3 by direct transitions. With only the radiative loss of a perfect absorber with that gap, a film's efficiency would be 3.0%.", "Spin–orbit coupling, which is left out, narrows the least direct gap by 0.44 eV, and may move the onsets by as much. The Abbe number would be lower, with the edge so near to blue light. A solar cell's efficiency could be far from this one."]}, "run_times": {"this_property": ["HSE06 single point with band energies (10 atoms, 45 k-points, bands at 2 k-points): 76 s on 16 vCPUs (Intel Xeon).", "r²SCAN+rVV10 single point with independent-particle optics, 2 runs (10 atoms, 48 k-points): 43 s (1 k-point for the optics, 49 empty bands) and 8.0 min (81 empty bands, k·p interpolation between the k-points) on 4 vCPUs (Intel Xeon).", "Together these used 55 vCPU-minutes."]}}